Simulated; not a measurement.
{"formula": "Cr23C6", "space_group": "Fm-3m", "property": "relaxed structure and ground state", "method": {"name": "vdW-DF2", "program": "VASP 6.6.1", "in_general": "The crystal is relaxed with density functional theory in VASP, a plane-wave PAW code, using vdW-DF2, a nonlocal van der Waals functional, with spin. DFT starts from a learned potential's guess (PET-MAD or PET-OMat) where that lies near the starting structure, and from the starting structure too where the guess goes far. A few collinear magnetic orders are tried wherever a moment survives, and the relaxation keeps the starting symmetry unless such an order lowers it. All this is at 0 K, for perfectly ordered crystals, without zero-point energy, spin–orbit coupling or a Hubbard U. VASP gives the energies, forces and stresses, and our own optimiser moves the atoms and the cell, with the stress corrected for the finite cutoff."}, "notes": ["This is the lowest state found from 14 collinear starts."], "structure": {"cell": {"a": 10.73}, "sites": [["Cr", "4a", 0, 0, 0], ["Cr", "8c", 0.25, 0.25, 0.25], ["Cr", "32f", 0.3805, 0.3805, 0.3805], ["Cr", "48h", 0, 0.1696, 0.1696], ["C", "24e", 0.2788, 0, 0]], "relaxed_in": "vdW-DF2", "starting_structure": "a measured one from the Crystallography Open Database", "before_relaxation": {"space_group": "Fm-3m", "cell": {"a": 10.65}, "sites": [["Cr", "4a", 0, 0, 0], ["Cr", "8c", 0.25, 0.25, 0.25], ["Cr", "32f", 0.3809, 0.3809, 0.3809], ["Cr", "48h", 0, 0.1699, 0.1699], ["C", "24e", 0.2765, 0, 0]]}}, "values": {"volume_Å3_per_atom": 10.65, "density_g_per_cm3": 6.82, "formation_energy_eV_per_atom": 0.032, "band_gap_eV": 0.0, "magnetic_order": "none"}, "measured": ["Measured at an unlisted temperature: a = 10.650 Å (Bowman et al., Acta Crystallographica B 28, 3102, 1972; COD 2107332). The relaxed volume is 2.3% larger. In the measured cell, the relaxed fractional coordinates put every atom within 0.03 Å of its measured place."], "notes_on_the_results": {"notes": ["Relaxed Cr₂₃C₆: space group Fm-3m, 29 atoms in the primitive cell, 10.65 Å³ per atom, 6.82 g/cm³", "Neighbours: Cr1 has 12 Cr at 2.57 Å [cuboctahedron]. Cr2 has 16 Cr (4 at 2.43 and 12 at 2.95 Å). Cr3 has 3 C at 2.12 Å and 10 Cr (1 at 2.43, 3 at 2.56 and 6 at 2.66 Å). Cr4 has 2 C at 2.16 Å (156° apart) and 12 Cr at 2.44 to 2.95 Å. C has 8 Cr (4 at 2.12 and 4 at 2.16 Å) [CCr₈ square antiprism].", "Formation energy: 0.032 eV per atom, from antiferromagnetic bcc Cr (space group Im-3m) and graphite (space group P6_3/mmc).", "Magnetism: no moments.", "Band gap (vdW-DF2): none, so it is a metal. The density of states at the Fermi level, averaged over about 0.1 eV, is 0.78 per eV per atom."]}, "run_times": {"this_calculation": ["The learned potential PET-OMat, first guess at the structure, which DFT may not use (29 atoms): 7 s on 4 vCPUs (Intel Xeon).", "VASP, vdW-DF2 single point, 23 runs: from 2.5 min (29 atoms, 5×5×5 k-mesh, light settings) to 65 min (29 atoms, 5×5×5 k-mesh, spin-polarised, light settings) on 32 vCPUs, summing to 5.5 h.", "The learned potential PET-OMat, finite-difference Hessian to precondition DFT's relaxation, 5 runs (29 atoms): 6 to 15 s each on 4 vCPUs (AMD EPYC), summing to 52 s.", "VASP, vdW-DF2 relaxation, 4 runs (29 atoms, 4×4×4 k-mesh): from 10 min (3 steps) to 1.9 h (spin-polarised, 8 steps) on 32 vCPUs, summing to 4.5 h.", "VASP, vdW-DF2 relaxation, with its SCF unconverged, 2 runs (29 atoms, 4×4×4 k-mesh, spin-polarised): 75 to 76 min each on 32 vCPUs (AMD EPYC).", "VASP, check of an input that wasn't run, unfinished: 2 s on 32 vCPUs (AMD EPYC).", "VASP, vdW-DF2 single point with band energies (29 atoms, 6×6×6 k-mesh, bands at 32 k-points): 20 min on 32 vCPUs (AMD EPYC).", "Together these used 413 vCPU-hours."]}}